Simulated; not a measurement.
{"formula": "Co2RhIrSe8", "space_group": "P2/m", "property": "magnetocrystalline anisotropy and orbital moments", "method": {"name": "r²SCAN with spin–orbit coupling, in the projected form, by second variation, summed by tetrahedra", "program": "dft", "known_error": "On 20 ferromagnetic metals in our tests, given their measured structures and orders, it had the measured easy direction for 16 and the anisotropy constant within a factor of two for 10, but another order can reverse its sign. r²SCAN has no unique form for spins that can tilt. On 60 random magnets with small cells, in the DFT code but with smearing, older PAW data and coarser k-meshes, the spin–orbit part in its multicollinear form, which we trust less, differed from the projected form's by a median of 21%, and had the other sign for 6. In the projected form, second variation came within 10% of self-consistent runs for 56 of the 58 of those that had both."}, "notes": ["With so heavy an element, second variation can be a third off a self-consistent result.", "The anisotropy is for 0 K, and includes the dipolar energy. We haven't tested the orbital moments against measurements.", "An element's sites are numbered as they come in the structure.", "The remaining notes are on the crystal's structure and ground state.", "Without a U, r²SCAN can turn an insulating sulfide or selenide with moments into a metal, as r²SCAN did GaV₄S₈ in our tests, though most such metals had no gap in HSE06 either.", "r²SCAN can give a metal moments that are too large, or that the real one lacks, and can choose the wrong order."], "caution": "The crystal's structure or ground state is in some doubt; see the notes after the results.", "values": {"anisotropy_constant_MJ_per_m3": 0.31, "anisotropy_energy_meV_per_magnetic_atom": 0.21, "easy_axis": "b", "hard_axis": "[1 0 0.18]", "direction_is_clear_of_the_k_point_error": true, "spin_magnetisation_T": 0.19, "orbital_moments_μB": {"spins along b": {"Co": 0.084, "Rh": 0.013, "Ir": 0.008, "Se1": -0.002, "Se2": 0.0, "Se3": -0.003}, "spins along [−0.26 0 1]": {"Co": 0.074, "Rh": 0.012, "Ir": 0.018, "Se1": -0.005, "Se2": -0.006, "Se3": 0.001}}}, "structure": {"cell": {"a": 4.917, "b": 7.532, "c": 6.005, "beta": 90.08}, "sites": [["Co", "2i", 0, 0.2506, 0], ["Rh", "1g", 0.5, 0, 0.5], ["Ir", "1h", 0.5, 0.5, 0.5], ["Se", "2m", 0.2945, 0, 0.8814], ["Se", "2n", 0.2938, 0.5, 0.8803], ["Se", "4o", 0.2037, 0.2506, 0.3725]], "relaxed_in": "r²SCAN", "starting_structure": "a calculated one from the Alexandria database"}, "ground_state": {"method": "r²SCAN", "program": "dft", "energy_above_hull_meV_per_atom": 26, "magnetic_order": "ferromagnetic", "kind_of_order_is_decided_in_this_method": false}, "notes_on_the_results": {"notes": ["Spin–orbit coupling is added to the collinear state by second variation. In r²SCAN the spin moments within atomic spheres are Co 1.64, Rh 0.12, Ir 0.07 μB.", "The easiest direction is b. Spins along [−0.26 0 1] cost 0.214 meV per magnetic atom more, and along [1 0 0.18], the hardest, 0.562. The barrier between the first two is K = 0.309 MJ/m³, to within about 0.035 from the k-points and how they are summed.", "In meV per magnetic atom, the energy along [−0.26 0 1] less that along b is made of +0.194 from spin–orbit coupling in second variation with smearing, +0.015 from removing the smearing and +0.005 from the dipolar fields between the atoms (without a sample's shape). Half the change in each element's spin–orbit energy is Co +0.022, Rh −0.002, Ir +0.017, Se +0.153. That splits what two elements cause together equally between them, and would add up to the first part if second order were exact.", "Orbital moments are means over a site's atoms, projected on orthogonalised (Löwdin) atomic orbitals, in second variation, and positive where parallel to the atom's spin.", "The anisotropy field 2|K|/M would be 4.1 T and the hardness 3.29, but no field, magnetic hardness or energy product is given as a value where μ₀M is under 0.2 T.", "The dipolar part is summed over the spin density of the run without spin–orbit coupling. It leaves out each atom's field on itself, taking an atom to be all the points that lie nearest to it.", "In its projected form, r²SCAN sees the spin density only along the direction that is being tested, so a tilt of the spins away from that direction has no exchange field.", "The finest k-mesh has 1,440 points. The directions' energies are summed on it by tetrahedra, which have no smearing but converge more slowly with the k-mesh. The density, the spin and orbital moments and the elements' shares have a Gaussian smearing of 0.1 eV. The PAW data and the cutoff, of 627 eV, are the defaults of the DFT code.", "The remaining notes are on the crystal's structure and ground state.", "The magnetic order is undecided, since the lowest states are too close to rank with confidence."]}, "run_times": {"this_property": ["r²SCAN single point (12 atoms, 180 k-points, spin-polarised): 55 s on 8 vCPUs (Intel Xeon).", "NumPy and SciPy, dipolar sum over the spin density: 8 s on 8 vCPUs (Intel Xeon).", "r²SCAN single point with force-theorem magnetic anisotropy, continued from the converged state (12 atoms, 180 k-points, 1,440-point k-mesh for the non-self-consistent bands, spin-polarised): 7.1 min on 8 vCPUs (Intel Xeon).", "Together these used 65 vCPU-minutes."]}}